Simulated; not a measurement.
{"formula": "Na2Cu3(SeO3)4·4H2O", "space_group": "P2_1/c", "property": "a calculation that gave no result", "of": {"calculation": "Bader's analysis"}, "method": {"name": "Bader's analysis, for the crystal as relaxed in r²SCAN+U (U = 3 eV on Cu)", "program": "dft"}, "notes": ["The remaining notes are on the crystal's structure and ground state.", "In our tests on ten oxides and oxychlorides of divalent Cu, the gap in r²SCAN with a U missed measured ones by 0.4 eV on average, and was from 1.0 too narrow to 0.4 too wide.", "r²SCAN+U can choose the wrong magnetic order, or give one to a crystal that really has none."], "structure": {"cell": {"a": 5.221, "b": 8.935, "c": 15.778, "beta": 92.32}, "sites": [["Na", "4e", 0.2587, 0.1409, 0.5405], ["Cu", "2a", 0, 0, 0], ["Cu", "4e", 0.2989, 0.0675, 0.3292], ["H", "4e", 0.2062, 0.073, 0.1374], ["H", "4e", 0.2747, 0.7186, 0.9078], ["H", "4e", 0.3838, 0.7549, 0.8192], ["H", "4e", 0.446, 0.0252, 0.0865], ["Se", "4e", 0.2021, 0.7154, 0.0969], ["Se", "4e", 0.2082, 0.0417, 0.7741], ["O", "4e", 0.0088, 0.0677, 0.4052], ["O", "4e", 0.0734, 0.0587, 0.2275], ["O", "4e", 0.1261, 0.7076, 0.4993], ["O", "4e", 0.2668, 0.0581, 0.8791], ["O", "4e", 0.2775, 0.0756, 0.0794], ["O", "4e", 0.3715, 0.6752, 0.8618], ["O", "4e", 0.4163, 0.599, 0.2472], ["O", "4e", 0.4704, 0.6192, 0.0725]], "relaxed_in": "r²SCAN+U (U = 3 eV on Cu)", "starting_structure": "a measured one from the Crystallography Open Database"}, "ground_state": {"method": "r²SCAN+U", "program": "dft", "energy_above_hull_meV_per_atom": 0, "magnetic_order": "antiferromagnetic"}, "notes_on_the_results": {"notes": ["The DFT code has no result, since this run didn't finish."]}, "run_times": {"this_calculation": ["r²SCAN+U single point with Bader charges, stopped by an error, 3 runs (132 atoms, 32 k-points, spin-polarised): 12 to 46 min each on 32 vCPUs, summing to 74 min."]}}